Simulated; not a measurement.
{"formula": "Ni", "space_group": "Fm-3m", "property": "relaxed structure and ground state", "method": {"name": "PBE+D3", "program": "dft", "in_general": "The crystal is relaxed with density functional theory in a plane-wave PAW code, using PBE+D3, with spin. That is PBE, a GGA functional, with the D3(BJ) correction for dispersion forces. DFT starts from a learned potential's guess (PET-MAD or PET-OMat) where that lies near the starting structure, and from the starting structure too where the guess goes far. A few collinear magnetic orders are tried wherever a moment survives, and the relaxation keeps the starting symmetry unless such an order lowers it. All this is at 0 K, for perfectly ordered crystals, without zero-point energy, spin–orbit coupling or a Hubbard U."}, "structure": {"cell": {"a": 3.478}, "sites": [["Ni", "4a", 0, 0, 0]], "relaxed_in": "PBE+D3", "starting_structure": "a measured one from the Crystallography Open Database", "before_relaxation": {"space_group": "Fm-3m", "cell": {"a": 3.524}, "sites": [["Ni", "4a", 0, 0, 0]]}}, "values": {"volume_Å3_per_atom": 10.52, "density_g_per_cm3": 9.27, "formation_energy_eV_per_atom": 0.0, "band_gap_eV": 0.0, "magnetic_order": "ferromagnetic", "net_spin_moment_μB_per_formula_unit": 0.64, "largest_atomic_spin_moment_μB": 0.67}, "measured": ["Measured at 293 K: a = 3.524 Å (Suh et al., Journal of Materials Science, 1988; COD 9013024). The relaxed volume is 3.9% smaller."], "notes_on_the_results": {"notes": ["Relaxed Ni: space group Fm-3m, 1 atom in the primitive cell, 10.52 Å³ per atom, 9.27 g/cm³", "Neighbours: Ni has 12 Ni at 2.46 Å [cuboctahedron].", "Formation energy: 0.000 eV per atom, from ferromagnetic fcc Ni (space group Fm-3m).", "Magnetism: ferromagnetic, with a net moment of 0.64 μB per formula unit (μ₀M = 0.704 T). The moments within atomic spheres, whose radii are about 0.4 of each atom's shortest bond and so grow with it, are Ni 0.67 μB.", "This is the lowest state found from eight collinear starts. On the structure relaxed from parallel spins, rougher runs with fewer k-points give the states these energies in meV per Ni, by the share of Ni–Ni pairs that are opposed: parallel, 0; 1/4 at 2.46 Å (0.5 μB on Ni), +44; 1/3 at 2.46 Å (0.3 μB on Ni), +55; half at 2.46 Å (0.2 μB on Ni), +55. With each relaxed and with the full k-points, the best other state of short period lies 54 meV per Ni higher. An order that turns over less often, as with two layers up and two down, or unevenly, as with one spin in four, lies closer to parallel spins, at +44 meV per Ni in the rougher runs, but isn't counted as the best other state. The list leaves out the state without moments, which lies at +56.", "Band gap (PBE+D3): none, so it is a metal. The density of states at the Fermi level, averaged over about 0.1 eV, is 1.64 per eV per atom. Its spin polarisation is 80%, in favour of the minority spin."]}, "run_times": {"this_calculation": ["PBE+D3 single point, 12 runs: from 1 s (1 atom, 9×9×9 k-mesh, spin-polarised) to 14 s (4 atoms, 1,728 k-points, spin-polarised, light settings) on 4 vCPUs, summing to 47 s.", "PBE+D3 single point (4 atoms, 1,728 k-points, spin-polarised, light settings): 9 s on 16 vCPUs (AMD EPYC).", "PBE+D3 relaxation, 2 runs (1 atom, spin-polarised, 4 steps): 4 s (20×20×20 k-mesh) and 8 s (27×27×27 k-mesh) on 4 vCPUs (AMD EPYC).", "PBE+D3 relaxation (2 atoms, 10,976 k-points, spin-polarised, 5 steps): 13 s on 16 vCPUs (AMD EPYC).", "PBE+D3 single point with band energies (1 atom, 27×27×27 k-mesh, bands at 572 k-points, spin-polarised): 4 s on 4 vCPUs (AMD EPYC).", "s-dftd3, D3 dispersion energies at several volumes (1 atom): 1 s on 4 vCPUs (AMD EPYC).", "Together these used 10 vCPU-minutes."]}}